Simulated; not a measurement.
{"formula": "MoRu3", "space_group": "Pmm2", "property": "Bader charges", "method": {"name": "r²SCAN, with Bader's analysis of the density", "program": "our DFT code", "known_error": "In our tests on over 100 crystals, our DFT code's and VASP's mean charges of an element differed by 0.01 e in the median, and by about 0.3 e at most, in perchlorates, where our DFT code's match a calculation with all the electrons."}, "notes": ["Sites are numbered by element in the order of the structure's list, and are given only where an element's atoms differ by 0.05 e or more.", "A Bader charge is not an oxidation state: in a salt it's usually smaller, and in an alloy it also counts how the atoms share the space.", "Our own script averages the atoms' charges, and gives any maximum of the density on a bond between two like atoms of a non-metal or metalloid to those atoms.", "Electrons between the atoms, as in an electride, count as an atom's unless the density has a maximum there."], "caution": "The crystal's structure or ground state is in some doubt; see the notes after the results.", "structure": {"cell": {"a": 2.746, "b": 4.328, "c": 4.708}, "sites": [["Mo", "1a", 0, 0, 0], ["Ru", "1b", 0, 0.5, 0.3373], ["Ru", "1c", 0.5, 0, 0.4903], ["Ru", "1d", 0.5, 0.5, 0.8324]], "relaxed_in": "r²SCAN", "starting_structure": "a calculated one from the Alexandria database"}, "values": {"mean_charges_e": {"Mo": 0.71, "Ru": -0.24}, "charges_of_unlike_sites_e": {"Ru1": -0.14, "Ru2": -0.26, "Ru3": -0.31}, "mean_basin_volumes_Å3": {"Mo": 12.8, "Ru": 14.4}}, "ground_state": {"method": "r²SCAN", "program": "our DFT code", "energy_above_hull_meV_per_atom": 36, "magnetic_order": "none"}, "notes_on_the_results": {"notes": ["The remaining notes are on the crystal's structure and ground state.", "The crystal lies 36 meV per atom above another structure of this formula, one from the Materials Project in space group P6_3/mmc."]}, "run_times": {"this_property": ["Our DFT code, r²SCAN single point with Bader charges (4 atoms, 3,740 k-points): 54 s on 4 vCPUs (AMD EPYC)."]}}